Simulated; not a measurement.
{"what": "The passage of one Ta atom through monolayer 1H-MoS₂ with O in place of one S of the upper face.", "series": ["Metals through monolayer 1H-MoS₂ with O in place of one S of the upper face (the metal changes)", "Ta through openings in monolayer 1H-MoS₂ (the opening changes)", "Ta through sheets with O in place of one chalcogen of the upper face (the sheet changes)"], "method": "Plane-wave PAW DFT in our DFT code, with a smooth cutoff about 540 eV, Gaussian smearing of 0.01 eV, a dipole correction and a search for lower electronic states at each minimum and top. Structures, and every value that names no other method, are from r²SCAN+rVV10 on Γ alone, at its own lattice constant. The values of HSE06+rVV10, rev-vdW-DF2, RPBE are single points at those structures, and not their own minima or saddles. HSE06's rVV10 has our DFT code's own fitted damping. RPBE has no dispersion. Each value under energies includes the change that r²SCAN+rVV10 gave on a Γ-centred 3×3 k-mesh. The periodic cell is neutral, with one guest, and the sheet free-standing, with no substrate, metal film or field. Energies are static, with no zero-point or thermal terms, and with collinear spin and no spin–orbit coupling.", "search": "The learned potential PET-MAD-S 1.6 proposed the structures: it dropped the atom on up to ten spots of each face (or of one, where they're alike) and put it at 16 random places in the sheet, all within 2.4 Å of the defect's middle, and relaxed 14 ways through, of which 3 had their minima relaxed in DFT. The minima and tops given here were then relaxed in r²SCAN+rVV10, with every atom free and the cell fixed, the tops by a climbing elastic band. The atom was also dropped into the widest channel in r²SCAN+rVV10 itself. The path is the lowest over all those hops, which may be joined through copies by symmetry. Hops that looked far lower than the highest weren't climbed. No search was made for a path on which one of the sheet's atoms goes on in the guest's place, so a lower route may exist. Bands were split at their relaxed dips, which then count as stops.", "lab_check": "The barriers are unchecked, as we found no measured one for a metal's passage through a known opening. Against related measurements, mostly on supported sheets or bulk crystals, r²SCAN+rVV10 missed two of our marks. Taking a top under the free atom's energy plus 0.3 eV as passable, it gave 4 of 5 reported outcomes (3 of them inferred with DFT's help), but not the only one that was blocked, Au at bilayer silica. For K on graphene it gave a binding 46% (0.46 eV) stronger, and a height just over 7% lower, than those on graphite, against marks of 25% and 7%. It met our marks on 6 bond lengths in graphene's holes (1.2% off on average; 4 are EXAFS fits of N-doped carbon powders) and on adatoms' sites and magnetism (5 of 6 right, but not Co's site).", "known_errors": "The search can miss a lower path or minimum. A second one, with other random starts and twice the effort, moved 5 of 58 random cases' barriers by over 0.1 eV: one down by 0.4 eV (53%), and four up by 8 to 14%. Another learned potential led DFT to a barrier over 0.1 eV lower in 2 of 27 (by 4 to 5%), and to such a deeper minimum in 1 of 28 (by 7% of its binding). Cells about twice as large moved 10 barriers by 0.05 eV on average (1.5% of their mean, but 45% of the smallest), and their binding energies by up to 7%, though the cases that depend most on the k-mesh weren't among them. In 4 cases VASP, on the same structures, differed by up to 0.02 eV in the barrier (at most 8%) and up to 0.13 eV in the binding energy (29% of that one).", "definitions": "A minimum counts if the guest has pulled none of the sheet's atoms from its place and lies within 3.2 Å of the defect's axis, or else only where no other was found. A landing is the lowest such one that an atom dropped from that side relaxed into, which can lie within the sheet, or at which the proposed paths stopped at over 2.1 Å from the middle on that side, if the way from there has the same top. A barrier is the path's top over that landing, so it leaves out the energy to get away again afterwards. The binding energy is the free atom's and the empty sheet's, less that of the deepest minimum that counts, which needn't lie on the path. A height is over the sheet's middle plane, as that lies about the atom. The solid metal is bcc Ta. Where the atom slides on from such a landing, over humps of under 0.1 eV, to a minimum that still lies over 0.2 Å on its side, that is the landing instead.", "empty_sheet": {"cell": "Mo27S53O1", "unstrained_lattice_constant_A": 3.172, "faces_are_alike": false, "widest_straight_channel_radius_to_the_nuclei_A": 1.78, "cell_moment_muB": {"r²SCAN+rVV10": 0.0, "HSE06+rVV10": 0.0, "rev-vdW-DF2": 0.0, "RPBE": 0.0}, "highest_filled_and_lowest_empty_level_from_the_upper_vacuum_eV": {"r²SCAN+rVV10": [-6.13, -4.46], "HSE06+rVV10": [-6.46, -4.34]}, "about": "This is the lowest form that was found from starts near the plain cut. One whose atoms have hopped to other sites could be lower.", "largest_move_as_the_opening_relaxed_A": 0.18}, "free_atom_moment_muB": {"r²SCAN+rVV10": 3.0, "HSE06+rVV10": 3.0, "rev-vdW-DF2": 3.0, "RPBE": 3.0}, "outcome": "From below the atom can stop at a height of -2.4 Å, but a way that never rises more than 0.1 eV above that leads on to a minimum that is 0.51 eV lower, in r²SCAN+rVV10 on the coarser k-mesh. So that minimum is taken as the landing. A trap lies on the path, out of which the atom has to climb about 4.2 eV in r²SCAN+rVV10, more than the barrier from above. On the way from below the atom meets a trap, out of which it has to climb about 3.5 eV in r²SCAN+rVV10, more than the barrier from that side.", "energies": {"barrier_from_above_eV": {"r²SCAN+rVV10": 2.29, "HSE06+rVV10": 2.28, "rev-vdW-DF2": 2.24, "RPBE": 2.13}, "barrier_from_below_eV": {"r²SCAN+rVV10": 1.63, "HSE06+rVV10": 1.69, "rev-vdW-DF2": 1.58, "RPBE": 1.54}, "binding_energy_eV": {"r²SCAN+rVV10": 4.97, "HSE06+rVV10": 5.09, "rev-vdW-DF2": 4.86, "RPBE": 3.94}, "top_over_the_free_atom_eV": {"r²SCAN+rVV10": -2.03, "HSE06+rVV10": -2.1, "rev-vdW-DF2": -2.06, "RPBE": -1.2}, "top_over_the_deepest_minimum_eV": {"r²SCAN+rVV10": 2.94, "HSE06+rVV10": 2.99, "rev-vdW-DF2": 2.79, "RPBE": 2.75}, "deepest_minimum_over_the_solid_metal_eV": {"r²SCAN+rVV10": 3.33}, "top_over_the_solid_metal_eV": {"r²SCAN+rVV10": 6.28}, "deepest_minimum_over_an_adatom_on_the_perfect_sheet_eV": {"r²SCAN+rVV10": -1.85, "HSE06+rVV10": -2.16, "rev-vdW-DF2": -1.69, "RPBE": -1.63}, "top_over_an_adatom_on_the_perfect_sheet_eV": {"r²SCAN+rVV10": 1.09, "HSE06+rVV10": 0.83, "rev-vdW-DF2": 1.1, "RPBE": 1.11}}, "landing_from_above": {"height_A": 2.11, "nearest_neighbours_A": {"O": [1.84], "S": [2.42, 2.42], "Mo": [2.54, 3.37, 3.37]}, "guest_hirshfeld_moment_muB": 1.06, "guest_bader_charge_e": 1.47, "sheet_bonds_opened": ["Mo–O from 2.06 to 3.20 Å"], "largest_move_of_a_sheet_atom_A": 0.77, "cell_moment_muB": {"r²SCAN+rVV10": 1.0, "HSE06+rVV10": 1.0, "rev-vdW-DF2": 1.0, "RPBE": 1.0}, "highest_filled_and_lowest_empty_level_from_the_upper_vacuum_eV": {"r²SCAN+rVV10": [-4.68, -4.34], "HSE06+rVV10": [-4.91, -4.16]}}, "landing_from_below": {"height_A": -1.75, "nearest_neighbours_A": {"S": [2.31, 2.32, 2.46, 2.63], "Mo": [2.4, 2.94, 3.02]}, "guest_hirshfeld_moment_muB": 0.24, "guest_bader_charge_e": 1.41, "sheet_bonds_opened": ["Mo–S from 2.41 to 3.50 Å", "Mo–S from 2.40 to 3.67 Å"], "largest_move_of_a_sheet_atom_A": 0.86, "cell_moment_muB": {"r²SCAN+rVV10": 1.0, "HSE06+rVV10": 1.0, "rev-vdW-DF2": 1.0, "RPBE": 1.0}, "highest_filled_and_lowest_empty_level_from_the_upper_vacuum_eV": {"r²SCAN+rVV10": [-5.14, -4.67], "HSE06+rVV10": [-5.46, -4.5]}}, "deepest_minimum": {"nearest_neighbours_A": {"O": [1.92], "S": [2.34, 2.35], "Mo": [2.36, 3.2, 3.24, 3.38, 3.41]}, "guest_hirshfeld_moment_muB": 0.03, "guest_bader_charge_e": 1.62, "sheet_bonds_opened": ["Mo–O from 2.06 to 3.25 Å", "Mo–S from 2.41 to 3.67 Å", "Mo–S from 2.41 to 3.66 Å"], "largest_move_of_a_sheet_atom_A": 1.16, "cell_moment_muB": {"r²SCAN+rVV10": 1.0, "HSE06+rVV10": 1.0, "rev-vdW-DF2": 1.0, "RPBE": 1.0}, "highest_filled_and_lowest_empty_level_from_the_upper_vacuum_eV": {"r²SCAN+rVV10": [-5.39, -5.12], "HSE06+rVV10": [-5.69, -4.94]}}, "top_of_the_path": {"height_A": -1.2, "nearest_neighbours_A": {"O": [2.13], "S": [2.31, 2.35, 2.49, 2.62], "Mo": [2.57, 2.67, 2.9, 3.27]}, "guest_hirshfeld_moment_muB": 0.01, "guest_bader_charge_e": 1.69, "sheet_bonds_opened": ["Mo–S from 2.41 to 4.45 Å", "Mo–S from 2.40 to 3.46 Å", "Mo–S from 2.42 to 3.02 Å"], "largest_move_of_a_sheet_atom_A": 1.15, "cell_moment_muB": {"r²SCAN+rVV10": 1.0, "HSE06+rVV10": 1.0, "rev-vdW-DF2": 1.0, "RPBE": 1.0}, "highest_filled_and_lowest_empty_level_from_the_upper_vacuum_eV": {"r²SCAN+rVV10": [-5.26, -4.76], "HSE06+rVV10": [-5.66, -4.61]}, "energy_of_bending_the_sheet_alone_eV": 8.18}, "lower_minimum_with_an_atom_of_the_sheet_out_of_its_place": {"under_the_deepest_that_counts_eV": 1.21, "height_A": 2.08, "from_the_axis_A": 0.71, "nearest_neighbours_A": {"O": [1.73], "S": [2.55, 2.55], "Mo": [2.71, 2.71, 3.2]}, "sheet_bonds_opened": ["Mo–O from 2.06 to 4.03 Å", "Mo–O from 2.06 to 4.03 Å", "Mo–O from 2.06 to 3.56 Å"]}, "path": {"about": "From above to below, in r²SCAN+rVV10, without the finer mesh. Energies count from the landing from above, and the images' include the smearing's entropy.", "steps": [{"minimum_eV": 0.0, "height_A": 2.11, "nearest_neighbours_A": {"O": [1.84], "S": [2.42, 2.42], "Mo": [2.54, 3.37, 3.37]}}, {"hop": "not climbed, as it looked far lower than the highest"}, {"minimum_eV": -1.91, "height_A": 2.08, "nearest_neighbours_A": {"O": [1.73], "S": [2.55, 2.55], "Mo": [2.71, 2.71, 3.2]}}, {"hop": "not climbed, as it looked far lower than the highest"}, {"minimum_eV": -0.7, "nearest_neighbours_A": {"O": [1.92], "S": [2.34, 2.35], "Mo": [2.36, 3.2, 3.24, 3.38, 3.41]}}, {"hop": "climbed", "top_eV": 1.91, "images_height_A": [1.58, 1.64, 1.71, 1.89, 0.86, 0.53], "images_eV": [-0.7, -0.63, -0.31, 0.27, 1.91, 1.72], "images_cell_moment_muB": [1.0, 1.0, 1.0, 1.0, 1.0, 1.0]}, {"minimum_eV": 1.72, "height_A": 0.53, "nearest_neighbours_A": {"O": [1.9], "S": [2.44, 2.47, 2.49, 2.71], "Mo": [2.45, 2.73, 2.98, 3.01]}}, {"hop": "climbed", "top_eV": 1.96, "images_height_A": [0.53, 0.47, 0.13, -0.22, -0.22, -0.1], "images_eV": [1.72, 1.96, 1.72, 0.38, -0.7, -1.57], "images_cell_moment_muB": [1.0, 1.0, 1.0, 1.0, 1.0, 1.0]}, {"minimum_eV": -1.57, "height_A": -0.1, "nearest_neighbours_A": {"O": [2.04], "S": [2.42, 2.43, 2.44, 2.55], "Mo": [2.73, 3.01, 3.04, 3.08, 3.16, 3.29, 3.33]}}, {"hop": "climbed", "top_eV": 2.25, "images_height_A": [-0.1, -0.15, -0.54, -0.94, -1.2, -1.24, -1.56, -1.75], "images_eV": [-1.57, -0.93, 0.27, 1.56, 2.25, 1.7, 1.26, 0.63], "images_cell_moment_muB": [1.0, 1.0, 1.0, 1.0, 1.0, 1.0, 1.0, 1.0]}, {"minimum_eV": 0.63, "height_A": -1.75, "nearest_neighbours_A": {"S": [2.31, 2.32, 2.46, 2.63], "Mo": [2.4, 2.94, 3.02]}}], "crosses_this_far_from_the_axis_A": 1.7, "higher_paths_tops_eV": [2.68]}, "structures": {"about": "Cartesian positions in Å, from r²SCAN+rVV10, of the guest and of 24 of the sheet's atoms about its way.", "cell": [[14.276, 8.242, 0.0], [-14.276, 8.242, 0.0], [0.0, 0.0, 17.0]], "empty": ["Mo 3.16 -1.82 -0.02", "Mo 1.52 0.88 -0.08", "S 3.10 0.01 1.53", "S 3.17 0.01 -1.58", "Mo -1.52 0.88 -0.08", "O 0.00 0.00 1.00", "S 0.00 0.00 -1.73", "Mo -3.17 3.65 0.00", "S -1.55 2.68 1.53", "S -1.60 2.74 -1.58", "Mo 0.00 3.64 -0.02", "S 1.55 2.68 1.53", "S 1.60 2.74 -1.58", "S 0.00 5.46 1.56", "Mo 3.17 3.65 0.00", "Mo -3.16 -1.82 -0.02", "S -1.54 -2.68 1.53", "S -1.57 -2.75 -1.58", "Mo 0.00 -1.75 -0.08", "S 1.54 -2.68 1.53", "S 1.57 -2.75 -1.58", "Mo -4.74 0.92 0.00", "S -3.10 0.01 1.53", "S -3.17 0.01 -1.58"], "landing_from_above": ["Ta -0.98 0.57 2.17", "Mo 3.19 -1.84 -0.02", "Mo 1.62 0.88 0.05", "S 3.24 -0.02 1.56", "S 3.16 0.02 -1.55", "Mo -1.87 1.08 -0.16", "O 0.50 -0.29 1.50", "S -0.08 0.05 -1.43", "Mo -3.18 3.70 -0.06", "S -1.59 2.84 1.61", "S -1.55 2.88 -1.65", "Mo 0.02 3.69 0.02", "S 1.57 2.70 1.60", "S 1.59 2.71 -1.50", "S 0.00 5.53 1.57", "Mo 3.17 3.65 0.04", "Mo -3.18 -1.86 0.02", "S -1.56 -2.72 1.60", "S -1.55 -2.73 -1.50", "Mo 0.04 -1.84 0.05", "S 1.64 -2.79 1.56", "S 1.56 -2.74 -1.55", "Mo -4.80 0.90 -0.06", "S -3.25 -0.04 1.61", "S -3.27 -0.09 -1.65"], "landing_from_below": ["Ta -0.84 1.34 -1.80", "Mo 3.20 -1.88 -0.03", "Mo 1.60 0.71 -0.28", "S 3.09 -0.01 1.47", "S 3.32 -0.09 -1.67", "Mo -1.42 0.76 0.45", "O 0.19 -0.18 0.97", "S 0.50 -0.52 -2.18", "Mo -3.25 3.77 -0.05", "S -1.58 2.86 1.48", "S -1.78 3.44 -2.04", "Mo -0.11 3.80 -0.20", "S 1.45 2.61 1.29", "S 1.44 2.67 -1.78", "S -0.01 5.48 1.52", "Mo 3.10 3.61 -0.13", "Mo -3.13 -1.84 0.05", "S -1.49 -2.70 1.56", "S -1.59 -2.80 -1.55", "Mo 0.09 -1.92 -0.12", "S 1.60 -2.75 1.54", "S 1.68 -2.94 -1.57", "Mo -4.76 0.97 0.04", "S -3.28 -0.05 1.71", "S -2.94 0.15 -1.34"], "deepest_minimum": ["Ta -1.33 0.80 1.11", "Mo 3.20 -1.85 -0.03", "Mo 1.64 0.81 -0.08", "S 3.17 -0.03 1.53", "S 3.26 -0.02 -1.61", "Mo -1.58 0.94 -1.23", "O 0.30 -0.20 1.17", "S 0.28 -0.19 -1.90", "Mo -3.21 3.73 0.01", "S -1.61 3.03 1.78", "S -1.60 3.13 -1.77", "Mo -0.03 3.72 0.01", "S 1.53 2.65 1.52", "S 1.58 2.74 -1.53", "S 0.01 5.52 1.58", "Mo 3.15 3.64 0.03", "Mo -3.19 -1.83 0.00", "S -1.52 -2.68 1.53", "S -1.57 -2.76 -1.54", "Mo 0.09 -1.86 -0.08", "S 1.61 -2.75 1.53", "S 1.64 -2.83 -1.59", "Mo -4.79 0.91 0.00", "S -3.38 -0.11 1.78", "S -3.47 -0.17 -1.78"], "top_of_the_path": ["Ta -0.70 1.18 -1.25", "Mo 3.24 -1.88 -0.10", "Mo 1.76 0.69 -0.34", "S 3.14 -0.05 1.45", "S 3.43 -0.11 -1.75", "Mo -2.13 1.08 0.88", "O -0.09 0.07 0.46", "S 0.55 -0.44 -2.33", "Mo -3.24 3.78 0.08", "S -1.62 3.09 1.75", "S -1.76 3.20 -1.83", "Mo -0.13 3.78 -0.10", "S 1.47 2.53 1.29", "S 1.40 2.66 -1.74", "S 0.01 5.52 1.56", "Mo 3.10 3.60 -0.11", "Mo -3.13 -1.85 0.10", "S -1.40 -2.70 1.48", "S -1.62 -2.78 -1.61", "Mo 0.07 -1.85 -0.27", "S 1.56 -2.67 1.42", "S 1.69 -2.92 -1.65", "Mo -4.74 1.01 0.12", "S -3.11 -0.47 2.19", "S -2.96 0.14 -1.23"]}, "run_times": ["relaxation with r²SCAN+rVV10 in our DFT code (3 atoms): 6 s on 8 vCPUs (AMD EPYC).", "starting structures, relaxed by the learned potential PET-MAD-S 1.6 (81 atoms): 47 s on 4 vCPUs (AMD EPYC).", "r²SCAN+rVV10 relaxations in our DFT code, with searches for lower electronic states, 24 runs (81 to 82 atoms): 110 to 1,439 s each on 16 vCPUs (AMD EPYC, Intel Xeon).", "a search for resting places and paths, by the learned potential PET-MAD-S 1.6 (82 atoms): 2,996 s on 8 vCPUs (AMD EPYC).", "r²SCAN+rVV10 climbing elastic band in our DFT code, with a search for lower electronic states at its top, 11 runs (82 atoms): 1,320 to 3,260 s each on 16 vCPUs (AMD EPYC, Intel Xeon).", "single points in our DFT code, with searches for lower electronic states, by r²SCAN+rVV10, rev-vdW-DF2, RPBE, 6 runs (1 to 82 atoms): 60 to 1,615 s each on 16 vCPUs (AMD EPYC, Intel Xeon).", "HSE06+rVV10 single point in our DFT code, started from r²SCAN+rVV10's, with searches for lower electronic states, 4 runs (81 to 82 atoms): 43 to 45 s each on one H200.", "HSE06+rVV10 single point in our DFT code, started from r²SCAN+rVV10's, with searches for lower electronic states, 2 runs (1 to 82 atoms): 27 to 56 s each on one H100.", "single points in our DFT code, with searches for lower electronic states, by r²SCAN+rVV10 (81 atoms): 289 s on 16 vCPUs (AMD EPYC).", "r²SCAN+rVV10 relaxation of the solid metal in our DFT code (1 atoms): 10 s on 8 vCPUs (AMD EPYC)."]}